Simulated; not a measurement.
{"formula": "MoSi2", "space_group": "P6_222", "property": "vacancy", "of": {"defect": "Si vacancy", "charge": 0}, "method": {"name": "r²SCAN supercell, relaxed in a fixed cell", "program": "dft", "known_error": "In 25 pure metals the vacancy's energy was 0.3 eV from the measured one on average and up to 1.1 eV off, and five vacancies other than O's in compounds with a gap were 0.2 to 1.1 eV too low; no alloy or metallic compound was checked, and of magnetic compounds only two oxides, whose O vacancies were 0.3 and 0.9 eV too high."}, "notes": ["Only the neutral defect was calculated, though in a crystal with a gap a charged one may cost less.", "The remaining notes are on the crystal's structure and ground state.", "A real form can lie above another if it is made at high pressure or temperature. DFT can also misrank two forms, as r²SCAN puts rutile above anatase, and hcp Co above bcc.", "In an intermetallic compound, boride, carbide or silicide of a transition metal, the gap in r²SCAN can be too wide as well as too narrow."], "structure": {"cell": {"a": 4.584, "c": 6.576}, "sites": [["Mo", "3c", 0.5, 0, 0], ["Si", "6i", 0.1639, 0.3278, 0]], "relaxed_in": "r²SCAN", "starting_structure": "a calculated one from the Materials Project"}, "values": {"formation_energy_with_its_atom_put_in_its_element_eV": null, "element_as": null, "change_of_net_moment_muB": null}, "ground_state": {"method": "r²SCAN", "program": "dft", "energy_above_hull_meV_per_atom": 30, "magnetic_order": "none"}, "notes_on_the_results": {"notes": ["Its energy isn't settled. The electrons or holes that it frees crowd the bands of so small a supercell, which can make its energy far too high. In a supercell of 72 atoms that repeats every 10.3 Å, the calculation gave 0.00 eV for the vacancy, against Si (space group Fd-3m). That is after 1.19 eV was taken off, by an estimate, for electrons or holes that crowd the bands. A lone vacancy's energy in this crystal may be very different, so nothing here counts as a value. A learned potential (PET-OMat) gave DFT its first guess.", "The remaining notes are on the crystal's structure and ground state.", "The crystal lies 30 meV per atom above another structure of this formula, a measured one (COD 1010282) in space group I4/mmm."]}, "run_times": {"this_property": ["The learned potential PET-OMat, relaxations of a supercell with a vacancy (71 atoms, 1 defect position): 39 s on 16 vCPUs (Intel Xeon).", "r²SCAN relaxation in a fixed cell, 2 runs (16 k-points, 4 steps): 37 s (72 atoms) and 45 s (71 atoms) on 16 vCPUs (AMD EPYC).", "r²SCAN single point, 4 runs (71 atoms): from 23 s (16 k-points) to 67 s (16 k-points, spin-polarised) on 16 vCPUs (AMD EPYC), summing to 3.5 min.", "r²SCAN single point, 2 runs (9 atoms): 7 s (360 k-points) and 10 s (128 k-points) on 4 vCPUs.", "Together these used 90 vCPU-minutes.", "Its runs, timed or not, include those on the perfect crystal, but not any shared ones behind its element's energy."]}}